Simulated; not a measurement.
{"series": "Ions by the loss of F from LuFₙ, in the gas", "what_changes": "the number of F ligands, n", "about": "These values are gathered from the members' own records, and the series may have further members that aren't given here. A pair of members is compared in the methods that have both. The methods disagree on it if two put it in opposite orders, each by more than any stated margin, and it's otherwise too close to tell if one is within that margin. Signs are counted likewise. A percentage is null where the mean size is within the margin. Agreement between methods doesn't show that they're right.", "quantities": [{"quantity": "the threshold at 0 K of dissociative attachment, with the electron on what is lost, in eV", "methods_and_checks": ["A threshold is the least energy that an electron has to bring for the parts at rest, with no barrier or resonance calculated, and a negative one means that the step gives out energy. Single points in PySCF, in a triple-zeta basis with diffuse functions (quadruple zeta for CCSD(T)), on ωB97X-D3(BJ) structures, with a shared spin–orbit shift and, unless the value is vertical, zero-point energy. A member may never have been made. Each ion has the lowest form that any start reached. Other isomers weren't searched for, and may lie lower. Thresholds of attachment aren't checked against measurements."], "members": [{"member": "e⁻ + LuF → Lu + F⁻", "note": "The spin–orbit shift, which is only rough for a transition metal's ions, is 0.12 eV for this value. One determinant may give only part of the spin–orbit lowering of the free Lu, so thresholds that produce it may be too high.", "ωB97M-V": 4.0, "PBE0-D3(BJ)": 3.94, "r²SCAN-D4": 3.93, "B2GP-PLYP-D3(BJ)": 4.07, "CCSD(T)": 4.03}, {"member": "e⁻ + LuF2 → LuF + F⁻", "ωB97M-V": 2.31, "PBE0-D3(BJ)": 2.58, "r²SCAN-D4": 2.9, "B2GP-PLYP-D3(BJ)": 2.41, "CCSD(T)": 2.37}, {"member": "e⁻ + LuF3 → LuF2 + F⁻", "ωB97M-V": 3.15, "PBE0-D3(BJ)": 3.04, "r²SCAN-D4": 3.14, "B2GP-PLYP-D3(BJ)": 3.06, "CCSD(T)": 3.13}], "agreement": {"margin": 0.05, "all methods": {"on_each_member's_sign": {"agree": 3, "disagree": 0}, "on_each_pair's_order": {"agree": 3, "disagree": 0}}, "PBE0-D3(BJ) against ωB97M-V": {"on_each_member's_sign": {"agree": 3, "disagree": 0}, "on_each_pair's_order": {"agree": 3, "disagree": 0}, "mean_difference": 0.0333, "mean_absolute_difference_as_percent_of_the_mean_size": 4.7, "mean_absolute_difference_in_changes_between_members_as_percent_of_their_mean_size": 22.5}, "r²SCAN-D4 against ωB97M-V": {"on_each_member's_sign": {"agree": 3, "disagree": 0}, "on_each_pair's_order": {"agree": 3, "disagree": 0}, "mean_difference": 0.17, "mean_absolute_difference_as_percent_of_the_mean_size": 7.1, "mean_absolute_difference_in_changes_between_members_as_percent_of_their_mean_size": 39.1}, "B2GP-PLYP-D3(BJ) against ωB97M-V": {"on_each_member's_sign": {"agree": 3, "disagree": 0}, "on_each_pair's_order": {"agree": 3, "disagree": 0}, "mean_difference": 0.0267, "mean_absolute_difference_as_percent_of_the_mean_size": 2.7, "mean_absolute_difference_in_changes_between_members_as_percent_of_their_mean_size": 11.2}, "CCSD(T) against ωB97M-V": {"on_each_member's_sign": {"agree": 3, "disagree": 0}, "on_each_pair's_order": {"agree": 3, "disagree": 0}, "mean_difference": 0.0233, "mean_absolute_difference_as_percent_of_the_mean_size": 1.2, "mean_absolute_difference_in_changes_between_members_as_percent_of_their_mean_size": 4.7}}}, {"quantity": "the threshold at 0 K of dissociative ionisation, in eV", "methods_and_checks": ["A threshold is the least energy that an electron has to bring for the parts at rest, with no barrier or resonance calculated, and a negative one means that the step gives out energy. Single points in PySCF, in a triple-zeta basis with diffuse functions (quadruple zeta for CCSD(T)), on ωB97X-D3(BJ) structures, with a shared spin–orbit shift and, unless the value is vertical, zero-point energy. A member may never have been made. Each ion has the lowest form that any start reached. Other isomers weren't searched for, and may lie lower. The check that follows covers only the members that are marked as within it. On 16 measured thresholds of dissociative ionisation (of halomethanes, three hydrides and three carbonyls), ωB97M-V is off by a mean of 0.25 eV (2.1%), which passes the limit of 3% that was set beforehand, as do its trends."], "members": [{"member": "e⁻ + LuF → Lu⁺ + F + 2 e⁻", "ωB97M-V": 12.61, "PBE0-D3(BJ)": 12.7, "r²SCAN-D4": 13.1, "B2GP-PLYP-D3(BJ)": 12.57, "CCSD(T)": 12.58}, {"member": "e⁻ + LuF2 → LuF⁺ + F + 2 e⁻", "ωB97M-V": 12.92, "PBE0-D3(BJ)": 12.84, "r²SCAN-D4": 13.08, "B2GP-PLYP-D3(BJ)": 12.84, "CCSD(T)": 12.84}, {"member": "e⁻ + LuF3 → LuF2⁺ + F + 2 e⁻", "ωB97M-V": 13.43, "PBE0-D3(BJ)": 13.3, "r²SCAN-D4": 13.42, "B2GP-PLYP-D3(BJ)": 13.43, "CCSD(T)": 13.41}], "agreement": {"margin": 0.05, "all methods": {"on_each_member's_sign": {"agree": 3, "disagree": 0}, "on_each_pair's_order": {"agree": 2, "disagree": 0, "too_close_to_tell": 1}}, "PBE0-D3(BJ) against ωB97M-V": {"on_each_member's_sign": {"agree": 3, "disagree": 0}, "on_each_pair's_order": {"agree": 3, "disagree": 0}, "mean_difference": -0.04, "mean_absolute_difference_as_percent_of_the_mean_size": 0.8, "mean_absolute_difference_in_changes_between_members_as_percent_of_their_mean_size": 26.8}, "r²SCAN-D4 against ωB97M-V": {"on_each_member's_sign": {"agree": 3, "disagree": 0}, "on_each_pair's_order": {"agree": 2, "disagree": 0, "too_close_to_tell": 1}, "mean_difference": 0.213, "mean_absolute_difference_as_percent_of_the_mean_size": 1.7, "mean_absolute_difference_in_changes_between_members_as_percent_of_their_mean_size": 61.0}, "B2GP-PLYP-D3(BJ) against ωB97M-V": {"on_each_member's_sign": {"agree": 3, "disagree": 0}, "on_each_pair's_order": {"agree": 3, "disagree": 0}, "mean_difference": -0.04, "mean_absolute_difference_as_percent_of_the_mean_size": 0.3, "mean_absolute_difference_in_changes_between_members_as_percent_of_their_mean_size": 9.8}, "CCSD(T) against ωB97M-V": {"on_each_member's_sign": {"agree": 3, "disagree": 0}, "on_each_pair's_order": {"agree": 3, "disagree": 0}, "mean_difference": -0.0433, "mean_absolute_difference_as_percent_of_the_mean_size": 0.3, "mean_absolute_difference_in_changes_between_members_as_percent_of_their_mean_size": 7.3}}}]}